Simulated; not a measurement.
{"formula": "HgCdSe2", "space_group": "Pmn2_1", "property": "vacancy", "of": {"defect": "Hg vacancy", "charge": 0}, "method": {"name": "r²SCAN+rVV10 supercell, relaxed in a fixed cell", "program": "dft", "known_error": "In 25 pure metals the vacancy's energy was 0.3 eV from the measured one on average and up to 1.1 eV off, and five vacancies other than O's in compounds with a gap were 0.2 to 1.1 eV too low; no alloy or metallic compound was checked, and of magnetic compounds only two oxides, whose O vacancies were 0.3 and 0.9 eV too high."}, "notes": ["It is in a supercell of 64 atoms that repeats every 13.5 Å.", "In the compound the chemical potential of Hg is at most its element's, and wherever it is lower, the vacancy costs less by as much.", "This functional tends to spread holes that may really be localised, with a distortion and a deep level, and no starting structure was made to localise a single one.", "Only the neutral defect was calculated, though in a crystal with a gap a charged one may cost less.", "The values leave out spin–orbit coupling.", "The remaining notes are on the crystal's structure and ground state.", "The ground state's two gaps alone don't show whether spin–orbit coupling has inverted the bands."], "caution": "Some of these results are doubtful; see the notes after them.", "structure": {"cell": {"a": 4.334, "b": 7.478, "c": 7.086}, "sites": [["Hg", "2a", 0, 0.085, 0], ["Cd", "2a", 0, 0.4171, 0.4987], ["Se", "2a", 0, 0.0841, 0.6236], ["Se", "2a", 0, 0.4206, 0.1254]], "relaxed_in": "r²SCAN+rVV10", "starting_structure": "a calculated one from the Alexandria database"}, "values": {"formation_energy_with_its_atom_put_in_its_element_eV": 1.99, "the_same_with_no_atom_moved_eV": 2.69, "element_as": "solid Hg (space group R-3m)", "change_of_net_moment_muB": 0.0}, "ground_state": {"method": "r²SCAN+rVV10", "program": "dft", "energy_above_hull_meV_per_atom": 18, "magnetic_order": "none"}, "notes_on_the_results": {"notes": ["Relaxing moves the nearest atoms: 4 Se by 0.32 Å inwards on average.", "The crystal's gap in r²SCAN+rVV10 is 0.15 eV, and the vacancy leaves 2.0 holes in the valence band or near it. Electrons or holes crowd the band of so small a cell, and an estimate of that, 0.28 eV, has been taken off the energy. Even so, the vacancy's energy can lie 0.5 eV from a lone one's.", "A learned potential (PET-OMat) gave DFT its first guess, and found no other low minimum by pushing the atoms around this vacancy. From the undistorted crystal, DFT reached the same energy. Four further starting structures for DFT had a new bond between two of the vacancy's anions. Those gave no clearly lower form. Also relaxed: the same site from a starting structure with bonded anions, 0.04 eV higher, but 0.23 eV lower without our estimates for crowded bands (its largest move is Se's 0.97 Å and its shortest new contact is Se–Se at 2.40 Å); the same site from a starting structure with bonded anions, 0.25 eV higher (its largest move is Se's 1.19 Å and its shortest new contact is Se–Se at 2.41 Å); the same site from a starting structure with bonded anions, 0.44 eV higher (its largest move is Se's 1.06 Å and its shortest new contact is Se–Se at 2.40 Å); the same site from a starting structure with bonded anions, 0.53 eV higher. A hybrid might put the form with bonded anions lowest, since a functional without exact exchange favours holes that are spread out. HSE with 34.5% exact exchange and spin–orbit coupling puts the Te–Te pair of CdTe's Cd vacancy 0.52 eV under the tetrahedral form (Kavanagh et al., arXiv:2103.00984).", "The remaining notes are on the crystal's structure and ground state.", "In r²SCAN+rVV10, a gap as narrow as this crystal's is often half the real one, or less."]}, "run_times": {"this_property": ["The learned potential PET-OMat, relaxations of a supercell with a vacancy (63 atoms, 1 defect position): 32 s on 16 vCPUs (Intel Xeon).", "r²SCAN+rVV10 relaxation in a fixed cell, 7 runs (8 k-points): from 50 s (64 atoms, 5 steps) to 2.5 min (63 atoms, 9 steps) on 16 vCPUs, summing to 9.8 min.", "r²SCAN+rVV10 single point, 15 runs (63 atoms): from 25 s (8 k-points) to 2.4 min (3×3×3 k-mesh) on 16 vCPUs, summing to 20 min.", "r²SCAN+rVV10 single point, 2 runs (8 atoms): 13 s (64 k-points) and 22 s (216 k-points) on 4 vCPUs (AMD EPYC).", "Together these used 8.0 vCPU-hours.", "Its runs, timed or not, include those on the perfect crystal, but not any shared ones behind its element's energy."]}}